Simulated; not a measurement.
{"formula": "YRh4In", "space_group": "F-43m", "property": "orbital make-up of the electronic states", "method": {"name": "r²SCAN, with Löwdin's projections of the states", "program": "our DFT code", "known_error": "In our tests on 61 crystals, our DFT code and VASP agreed within 0.05 eV on a centre and 1 point on a share nine times in ten, but another choice of orbitals often changes a share by 10 to 60% of itself, and typically moves a centre by 0.1 eV, or by 0.3 for an early metal's d and 0.7 for a metal's p."}, "notes": ["Our DFT code projects the states on free atoms' orbitals, made orthogonal by Löwdin's method, and our own script averages over energy, so counts and shares are approximate.", "A shell's centre is the mean energy of the middle 80% of its filled states, over all its element's atoms, and its marks are the means around their 10% and 90% points. Its count includes its share of the bonds, so a formally empty shell has one too.", "Energies are from the Fermi level, and states are counted down to −12 eV, or −17 for Y 4d, In 5s and In 5p. A shell may have gaps between its marks, so its centre is a mean and needn't be a level. Weight in a distant band can pull a mark far out, and the centre too.", "Densities of states are of both spins, and are converged to about 5%, except beside narrow peaks and in dips. Those at the Fermi level are averaged over about 0.1 eV, so beside a steep edge they take in its tail.", "The rest of the states lies in shells that aren't named, such as most elements' outer s, or in no orbital, as between the atoms. Most metals' empty p shells aren't projected on, so their neighbours' counts and shares take in part of that weight.", "The d shell of Y is wide enough to take in part of the neighbours' states, so its weight in the filled states and at the Fermi level can be too high.", "These states are calculated without spin–orbit coupling, which would split In 5p."], "values": {"filled_shells": {"Y 4d": {"electrons_per_atom": 2.1, "centre_eV": -2.45, "lower_mark_eV": -5.3, "upper_mark_eV": -0.5}, "Rh 4d": {"electrons_per_atom": 8.3, "centre_eV": -2.46, "lower_mark_eV": -4.5, "upper_mark_eV": -0.5}, "In 5s": {"electrons_per_atom": 1.1, "centre_eV": -6.27, "lower_mark_eV": -7.3, "upper_mark_eV": -1.7}, "In 5p": {"electrons_per_atom": 2.0, "centre_eV": -3.35, "lower_mark_eV": -4.8, "upper_mark_eV": -1.4}}, "states_at_the_fermi_level_per_eV_per_atom": 1.07, "mean_states_per_eV_per_atom_in_ranges_from_the_fermi_level": {"−1.5 to 0 eV": 1.32, "−0.3 to 0 eV": 1.34, "0 to 0.3 eV": 0.81, "0 to 1.5 eV": 0.55}, "shares_at_the_fermi_level_percent": {"Rh 4d": 78, "Y 4d": 11, "In 5s": 4, "In 5p": 3, "the rest": 4}, "states_at_the_fermi_level_per_eV_per_atom_of_its_element": {"Y 4d": 0.72, "Rh 4d": 1.25, "In 5s": 0.23, "In 5p": 0.2}}, "structure": {"cell": {"a": 7.41}, "sites": [["Y", "4a", 0, 0, 0], ["Rh", "16e", 0.6242, 0.6242, 0.6242], ["In", "4c", 0.25, 0.25, 0.25]], "relaxed_in": "r²SCAN", "starting_structure": "a calculated one from the Alexandria database"}, "ground_state": {"method": "r²SCAN", "program": "our DFT code", "energy_above_hull_meV_per_atom": 51, "magnetic_order": "none"}, "notes_on_the_results": {"notes": ["Within 1.5 eV of the Fermi level the density of states, per eV and atom and averaged over about 0.1 eV, is highest (2.14) at −0.75 eV. It stays above half of that from −1.13 to −0.53 eV. Within 1.5 eV of the Fermi level it is lowest (0.40) at +1.45 eV."]}, "run_times": {"this_property": ["Our DFT code, r²SCAN single point with density of states (6 atoms, 8×8×8 k-mesh, 15×15×15 k-mesh for the density of states): 26 s on 4 vCPUs (AMD EPYC)."]}}